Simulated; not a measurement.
{"formula": "La3Mg7Ag2", "space_group": "R-3m", "property": "relaxed structure and formation energy", "method": {"name": "r²SCAN", "program": "dft", "known_error": "On alloys and other crystals with few anions or none in our tests, it missed measured formation enthalpies by 0.05 eV per atom and volumes by 1.5% on average. Its competing phases and elements may have used any of our builds. Put on one zero, their energies agreed within 0.13 meV per atom in nine of ten, but about one magnetic run in fifty ended in another state."}, "notes": ["A learned potential took the relaxation's first steps, and DFT finished it. No distortion of lower symmetry was looked for, except any that an order of spins or orbitals brings, so the crystal may be unstable against one.", "The hull is built from a list of measured and predicted phases of these elements, in the same method. Most of those were relaxed by a learned potential and then loosely by DFT, which in a few left the potential's cell as it was.", "In our tests the cohesive energies of 22 transition metals missed by 0.4 eV per atom on average, and a compound carries its elements' errors in proportion.", "The states at the Fermi level are averaged over about 0.1 eV.", "A label such as La1 counts that element's sites, in the structure's order.", "The formation energy is relative to double hcp La, hcp Mg and fcc Ag.", "Our list of phases has no other structure of this formula, so none was compared."], "values": {"formation_energy_eV_per_atom": -0.173, "energy_above_hull_meV_per_atom": 36, "cohesive_energy_eV_per_atom": 2.63, "band_gap_eV": 0.0, "states_at_fermi_level_per_eV_per_atom": 0.8, "unenhanced_sommerfeld_coefficient_mJ_per_K2_per_mol_of_atoms": 1.87, "density_g_per_cm3": 4.31, "volume_Å3_per_atom": 25.76, "magnetic_order": "none", "dimensions_of_bonding": 3, "is_polar": false, "nearest_neighbours_Å": {"Mg–Ag": 2.84, "Mg–Mg": 3.03, "La–Ag": 3.51, "La–Mg": 3.56}, "neighbours": {"La1": "6 Ag at 3.51 Å, 12 Mg at 3.77 Å and 2 La at 4.23 Å", "La2": "12 Mg (3 at 3.56, 6 at 3.63 and 3 at 3.64 Å) and 4 La (3 at 3.71 and 1 at 4.23 Å)", "Mg1": "6 Mg at 3.13 Å and 6 La at 3.56 Å [icosahedron]", "Mg2": "2 Ag at 2.84 and 2.85 Å, 5 Mg (2 at 3.03, 2 at 3.05 and 1 at 3.13 Å) and 5 La (2 at 3.63, 1 at 3.64 and 2 at 3.77 Å) [icosahedron]", "Ag": "6 Mg (3 at 2.84 and 3 at 2.85 Å), 3 La at 3.51 Å and 3 Ag at 3.51 Å"}, "lowest_mixture_of_other_formulas": [{"formula": "LaMg2Ag", "space_group": "Cmcm", "share_of_atoms": 0.667, "formation_energy_eV_per_atom": -0.238, "structure_is_from": "OQMD"}, {"formula": "LaMg3", "space_group": "Fm-3m", "share_of_atoms": 0.333, "formation_energy_eV_per_atom": -0.152, "structure_is_from": "the Materials Project"}], "energy_above_that_mixture_meV_per_atom": 36}, "structure": {"cell": {"a": 6.08, "c": 28.965}, "sites": [["La", "3a", 0, 0, 0], ["La", "6c", 0, 0, 0.1459], ["Mg", "3b", 0, 0, 0.5], ["Mg", "18h", 0.1659, 0.8341, 0.2561], ["Ag", "6c", 0, 0, 0.3339]], "relaxed_in": "r²SCAN", "before_relaxation": {"source": "a calculated one from the Alexandria database", "space_group": "R-3m", "cell": {"a": 6.068, "c": 29.132}, "sites": [["La", "3a", 0, 0, 0], ["La", "6c", 0, 0, 0.1468], ["Mg", "3b", 0, 0, 0.5], ["Mg", "18h", 0.1657, 0.8343, 0.2553], ["Ag", "6c", 0, 0, 0.334]]}}, "notes_on_the_results": {"notes": ["No lower state came from starting with parallel or opposed spins."]}, "run_times": {"relaxation_and_ground_state": ["The learned potential PET-MAD, first guess at the structure, which DFT may not use (12 atoms): 10 s on 4 vCPUs (AMD EPYC).", "r²SCAN single point, 9 runs (12 atoms): from 10 s (108 k-points, light settings) to 29 s (108 k-points, spin-polarised, light settings) on 4 vCPUs (AMD EPYC), summing to 2.6 min.", "r²SCAN single point, 3 runs (24 atoms, spin-polarised, light settings): from 13 s (64 k-points) to 24 s (54 k-points) on 16 vCPUs (AMD EPYC), summing to 51 s.", "r²SCAN relaxation (12 atoms, 196 k-points, 5 steps): 9 s on 16 vCPUs (Intel Xeon).", "r²SCAN single point with band energies (12 atoms, 196 k-points, bands at 98 k-points): 9 s on 16 vCPUs (AMD EPYC).", "Together these used 30 vCPU-minutes."]}}